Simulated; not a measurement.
{"material": "amorphous Hf₅₁Si₂₇Nb₂₂ oxide", "family": "amorphous high-κ oxides", "design": {"base": "Hf", "second": "Nb", "second_percent": 22, "third": "Si", "third_percent": 27, "fourth": null, "fourth_percent": 0, "nitrogen": 0}, "nominal_atomic_percent": {"Hf": 16.4, "Nb": 7.07, "O": 67.85, "Si": 8.68}, "method": "One cell of this glass, which learned potentials quenched from the melt and DFT then relaxed. One cell's values scatter about the glass's. Springs kept the hot anions from pairing. So fast a quench leaves more disorder than a real glass has, and the composition may really crystallise or unmix. VASP then calculated the cells in r²SCAN+rVV10 at one k-point, without spin. A cell counts as relaxed if no force is over 0.15 eV/Å. A learned potential proposes how the ions follow a strain or a field, and directions in which it slides are pinned. That can leave one cell's modulus a fifth too high. The moduli are Voigt's averages, an upper bound. Neighbours are counted within 1.32 times the cation's usual distance to its three nearest anions, and their means are over the cations. The mean bond length averages each kind of bond's median. The formation energy is from the elements' crystals and molecules, whose runs had their own cutoff and k-meshes, with no correction. The electrons' responses are plain r²SCAN's. The spectrum is of independent electrons on a finer mesh, with the empty bands raised by HSE06's shift. Tauc's line is fitted where α is 30,000 to 200,000 per cm, and no gap is given where it ends well below the cells' lowest transitions. The index is at 633 nm, from ε∞ in a finite field, with that spectrum's dispersion.", "check_against_measurements": {"summary": "Against measurements on dense films and bulk glasses of oxides and oxynitrides, this method's mean error, and its root-mean-square error in a change, were: density 1% low and 5% (45 cases); Young's modulus 18% low and 21% (29 cases); index 1% high and 3% (34 cases); dielectric constant κ 3% low and 37% (76 cases); Tauc gap 13% low and 23% (31 cases, and 1 with no value). Over amorphous materials of all sorts, they were 1% high and 2% for 50 bond lengths, and 1% high and 13% for 53 coordination numbers. No formation energy or thermal conductivity was compared.", "properties": {"density": {"bar": "met", "least_change_taken_as_resolved": "12%"}, "Young's modulus": {"bar": "missed, with an error in a change of 21% (23% among films), against a bar of 11% and 64% for predicting no change", "least_change_taken_as_resolved": "26%"}, "refractive index": {"bar": "missed, with an error in a change of 4.1% among films, against a bar of 3.5% and 19% for predicting no change", "least_change_taken_as_resolved": "7%"}, "dielectric constant κ": {"bar": "missed, with an error in a change of 37% (45% among films), against a bar of 15% and 90% for predicting no change", "least_change_taken_as_resolved": "57%"}, "Tauc gap": {"bar": "missed, with an error in a change of 23%, against a bar of 9% and 39% for predicting no change", "least_change_taken_as_resolved": "26%"}, "mean bond length": {"bar": "missed, with an error in a change of 2.7% among films, against a bar of 2% and 22% for predicting no change", "least_change_taken_as_resolved": "4%"}, "mean coordination number": {"bar": "missed, with an error in a change of 13% (15% among films), against a bar of 10% and 69% for predicting no change", "least_change_taken_as_resolved": "17%"}}}, "atoms_in_the_cell": {"Hf": 17, "Nb": 6, "O": 67, "Si": 9}, "density_g_per_cm3": 6.546, "youngs_modulus_gpa": 123.323, "mean_coordination": 5.562, "mean_bond_length_angstrom": 1.979, "formation_energy_ev_per_atom": -3.33, "static_dielectric_constant": 15.404, "refractive_index": 1.984, "tauc_gap_ev": 4.454, "bulk_modulus_gpa": 90.556, "shear_modulus_gpa": 48.437, "electronic_dielectric_constant": 3.812, "hse06_gap_between_levels_at_gamma_ev": 4.461, "failures": [], "structure_from_the_learned_potential": {"cubic_cell_side_angstrom": 10.765, "positions_angstrom": {"Hf": [[3.5, 3.596, 4.451], [2.972, 5.508, 7.091], [8.491, 4.245, 8.201], [5.886, 6.161, 5.6], [4.626, 3.442, 1.351], [10.664, 3.633, 5.875], [0.065, 6.217, 9.072], [1.62, 0.896, 0.2], [8.369, 9.869, 4.205], [4.689, 8.959, 4.043], [6.086, 0.888, 2.929], [9.124, 6.313, 0.864], [5.25, 5.173, 9.263], [8.448, 10.6, 0.345], [0.109, 9.235, 9.393], [9.303, 6.959, 6.214], [2.13, 5.622, 1.381]], "Nb": [[6.864, 2.804, 5.696], [6.312, 1.994, 9.13], [9.33, 0.855, 7.466], [3.224, 8.138, 9.907], [5.511, 7.165, 1.669], [10.703, 1.67, 2.744]], "O": [[2.626, 1.198, 6.787], [2.125, 9.799, 10.195], [10.013, 7.805, 10.466], [2.027, 7.182, 6.536], [3.555, 6.357, 9.21], [0.255, 7.795, 4.759], [8.003, 3.013, 10.008], [4.777, 2.33, 5.918], [7.616, 10.459, 2.176], [7.673, 8.912, 10.448], [0.743, 2.414, 1.222], [5.198, 5.412, 0.736], [4.99, 5.942, 7.351], [8.511, 3.53, 6.034], [2.84, 8.33, 4.25], [9.96, 0.072, 3.395], [9.065, 5.446, 9.655], [9.84, 2.717, 7.897], [8.829, 10.576, 6.027], [3.13, 7.294, 0.97], [4.754, 1.217, 8.383], [10.533, 10.64, 0.145], [5.256, 8.127, 5.916], [0.47, 0.002, 7.95], [1.479, 7.682, 9.192], [6.221, 4.292, 4.845], [1.491, 9.804, 5.815], [6.373, 10.144, 4.313], [9.035, 1.787, 1.414], [4.752, 10.453, 6.365], [5.412, 6.945, 3.587], [10.138, 5.246, 7.292], [0.439, 5.66, 0.373], [7.367, 1.559, 7.452], [5.176, 8.22, 10.45], [6.404, 8.971, 8.139], [7.285, 7.079, 1.48], [10.364, 3.006, 3.934], [8.288, 8.028, 4.86], [6.721, 6.567, 9.374], [1.946, 2.143, 9.455], [10.072, 7.868, 7.832], [1.34, 5.871, 3.177], [2.9, 4.127, 0.106], [3.686, 3.895, 8.308], [3.925, 5.37, 5.282], [1.45, 4.756, 8.661], [0.171, 1.482, 6.016], [5.293, 3.217, 10.165], [7.318, 1.71, 4.292], [7.638, 6.003, 6.69], [1.879, 4.03, 5.88], [1.608, 0.224, 2.251], [6.495, 3.847, 8.022], [6.614, 2.595, 1.568], [3.834, 8.879, 8.207], [3.476, 1.579, 1.26], [9.812, 7.007, 2.568], [2.197, 2.105, 3.758], [4.098, 0.144, 3.438], [8.555, 4.464, 1.42], [10.06, 5.513, 4.836], [6.783, 0.718, 10.348], [8.999, 10.588, 8.946], [5.108, 8.965, 2.094], [4.819, 2.539, 3.231], [3.408, 4.488, 2.621]], "Si": [[2.451, 3.654, 9.356], [1.714, 8.26, 5.376], [4.212, 1.135, 6.872], [2.926, 1.037, 2.757], [8.088, 3.031, 0.916], [5.079, 9.089, 7.221], [1.255, 0.415, 6.584], [6.578, 8.168, 9.562], [10.758, 6.492, 3.732]]}}, "structure_relaxed_by_dft": {"cubic_cell_side_angstrom": 10.764, "positions_angstrom": {"Hf": [[3.479, 3.587, 4.44], [2.972, 5.496, 7.078], [8.469, 4.268, 8.199], [5.892, 6.155, 5.608], [4.623, 3.431, 1.351], [10.649, 3.658, 5.871], [0.075, 6.205, 9.072], [1.622, 0.875, 0.191], [8.37, 9.889, 4.208], [4.71, 8.96, 4.058], [6.081, 0.882, 2.908], [9.093, 6.33, 0.844], [5.241, 5.167, 9.27], [8.481, 10.615, 0.368], [0.102, 9.222, 9.371], [9.3, 6.964, 6.22], [2.125, 5.612, 1.369]], "Nb": [[6.861, 2.806, 5.681], [6.31, 1.991, 9.138], [9.326, 0.884, 7.48], [3.229, 8.13, 9.899], [5.463, 7.164, 1.675], [10.742, 1.682, 2.764]], "O": [[2.63, 1.203, 6.758], [2.162, 9.793, 10.19], [10.006, 7.804, 10.455], [2.007, 7.169, 6.536], [3.54, 6.338, 9.219], [0.247, 7.808, 4.746], [7.978, 3.039, 10.008], [4.796, 2.332, 5.931], [7.624, 10.459, 2.188], [7.687, 8.922, 10.462], [0.755, 2.405, 1.217], [5.178, 5.395, 0.731], [4.983, 5.94, 7.353], [8.522, 3.514, 6.044], [2.86, 8.344, 4.286], [9.966, 0.088, 3.385], [9.071, 5.453, 9.655], [9.831, 2.734, 7.925], [8.837, 10.606, 6.027], [3.16, 7.279, 0.977], [4.737, 1.208, 8.402], [10.554, 10.634, 0.134], [5.288, 8.12, 5.92], [0.471, 0.015, 7.962], [1.478, 7.683, 9.194], [6.262, 4.301, 4.823], [1.461, 9.805, 5.829], [6.378, 10.148, 4.312], [9.046, 1.787, 1.397], [4.761, 10.448, 6.369], [5.407, 6.944, 3.597], [10.134, 5.259, 7.288], [0.437, 5.675, 0.364], [7.361, 1.586, 7.458], [5.177, 8.228, 10.444], [6.419, 8.98, 8.151], [7.24, 7.062, 1.452], [10.382, 3.041, 3.929], [8.284, 8.043, 4.874], [6.725, 6.563, 9.374], [1.94, 2.123, 9.436], [10.071, 7.884, 7.83], [1.339, 5.902, 3.163], [2.892, 4.114, 0.096], [3.69, 3.891, 8.3], [3.948, 5.339, 5.278], [1.449, 4.741, 8.649], [0.16, 1.503, 6.03], [5.277, 3.209, 10.172], [7.316, 1.7, 4.286], [7.641, 5.981, 6.697], [1.879, 4.027, 5.871], [1.612, 0.193, 2.229], [6.478, 3.846, 8.035], [6.614, 2.591, 1.576], [3.838, 8.841, 8.188], [3.491, 1.559, 1.265], [9.779, 7.006, 2.563], [2.175, 2.074, 3.745], [4.104, 0.138, 3.455], [8.557, 4.474, 1.419], [10.06, 5.524, 4.837], [6.814, 0.736, 10.367], [8.996, 10.602, 8.956], [5.11, 8.979, 2.094], [4.815, 2.537, 3.242], [3.378, 4.465, 2.616]], "Si": [[2.447, 3.636, 9.344], [1.703, 8.265, 5.383], [4.216, 1.135, 6.881], [2.925, 1.003, 2.752], [8.091, 3.035, 0.918], [5.097, 9.083, 7.223], [1.246, 0.429, 6.586], [6.593, 8.169, 9.578], [10.746, 6.504, 3.719]]}}, "run_times": ["melt and quench on the learned potential PET-MAD-S 1.6 (with VASP's single points, to correct its pressure), 6 runs (96 to 103 atoms): 4,176 to 7,255 s each on 4 vCPUs (AMD EPYC, Intel Xeon).", "r²SCAN+rVV10 relaxation in VASP, 6 runs (96 to 103 atoms): 424 to 1,623 s each on 16 vCPUs (AMD EPYC).", "r²SCAN response to a field in VASP, 4 runs (99 to 103 atoms): 2,412 to 3,460 s each on 16 vCPUs (AMD EPYC).", "r²SCAN+rVV10 force constants in VASP, 4 runs (99 to 103 atoms): 585 to 2,006 s each on 16 vCPUs (AMD EPYC).", "r²SCAN+rVV10 elastic constants in VASP, 6 runs (96 to 103 atoms): 807 to 1,933 s each on 16 vCPUs (AMD EPYC, Intel Xeon).", "HSE06 levels in VASP, 4 runs (99 to 103 atoms): 205 to 342 s each on 16 vCPUs (AMD EPYC).", "r²SCAN optical spectrum in VASP, 4 runs (99 to 103 atoms): 750 to 971 s each on 16 vCPUs (AMD EPYC).", "r²SCAN response to a field in VASP (again, by damped steps, as the Born charges had missed their sum rule) (103 atoms): 3,386 s on 16 vCPUs (AMD EPYC)."]}